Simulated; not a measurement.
{"formula": "CaMg2CrN4", "space_group": "Pmn2_1", "property": "second-order optical susceptibility", "method": {"name": "r²SCAN perturbation theory to third order, for the electrons at low frequency with the ions held", "program": "The DFT code, with our own scripts for the figures over directions", "known_error": "In our tests on 17 crystals with gaps over 1.5 eV in r²SCAN, a main entry was typically 15% from the one measured with infrared light and at worst 3 times it, in NaNO₂, and small entries were far rougher."}, "notes": ["The response has local fields but no excitons, and keeps r²SCAN's own gap, which is about 2.0 eV on its k-mesh, though a mesh can miss the band edges.", "d is half of χ⁽²⁾, in Voigt's notation with x, y and z along a, b and c. Symmetry, and Kleinman's at low frequency, gives the entries that aren't listed, and all change sign in the inverted crystal.", "A powder's d is Kurtz and Perry's root mean square over orientations, which ignores phase matching. The largest d is a size, without its sign.", "The remaining notes are on the crystal's structure and ground state.", "The gap in r²SCAN is typically 20 to 30% too narrow, by our tests."], "structure": {"cell": {"a": 7.018, "b": 5.681, "c": 5.235}, "sites": [["Ca", "2a", 0, 0.1529, 0], ["Mg", "4b", 0.2442, 0.3312, 0.4818], ["Cr", "2a", 0, 0.8096, 0.4691], ["N", "2a", 0, 0.1183, 0.5249], ["N", "2a", 0, 0.7686, 0.1426], ["N", "4b", 0.202, 0.6775, 0.5906]], "relaxed_in": "r²SCAN", "starting_structure": "a calculated one from the Alexandria database"}, "values": {"powder_d_pm_per_V": 6.8, "largest_d_with_pump_and_harmonic_polarised_alike_pm_per_V": 12.5, "light_polarised_for_that_d": "along c", "d_pm_per_V": {"d33": -12.5, "d31": 8.46, "d32": 2.32}, "refractive_indices_for_light_polarised": {"along a": 2.356, "along b": 2.297, "along c": 2.339}, "miller_ratio_pm_per_V": 0.078}, "ground_state": {"method": "r²SCAN", "program": "dft", "energy_above_hull_meV_per_atom": 24, "magnetic_order": "none"}, "notes_on_the_results": {"notes": ["Miller's ratio is the powder's d over the cube of the mean linear susceptibility. The run bounds its own numerical error at 0.03 pm/V in an entry of d."]}, "run_times": {"this_property": ["r²SCAN DFPT Raman tensors and χ⁽²⁾ with their ground state (16 atoms, 80 k-points, further k-points of its own for the field's response): 67 s on 16 vCPUs (Intel Xeon)."]}}